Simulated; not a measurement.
{"formula": "Cu2CdI2Br2", "space_group": "P2", "property": "electric field gradients and quadrupole couplings", "method": {"name": "r²SCAN+rVV10", "program": "dft", "known_error": "In our tests on 74 crystals, 83 quadrupole couplings of various elements lay typically 10% from the measured ones, and within 25% four times in five, though small ones can be far off."}, "notes": ["The gradients are for atoms at rest. Vzz is the tensor's principal value of largest size. A coupling is the size of eQVzz/h, for the isotope's tabulated quadrupole moment Q (Stone, IAEA, INDC(NDS)-0833, 2021). A site's number counts its element's sites in the structure's order.", "Spin–orbit coupling is left out, which can move the gradients at and beside I. In our tests it moved some heavy elements' by next to nothing, and Bi's in Bi₂Se₃ by over half.", "The remaining notes are on the crystal's structure and ground state.", "r²SCAN binds monovalent Cu in halides too weakly against divalent Cu and the metal, by 0.3 to 0.5 eV for each Cu atom in our tests against measurement. So it makes the real CuCl, CuBr and CuI unstable, and halides with less Cu too stable.", "r²SCAN+rVV10 puts Cu's and Ag's filled d levels too high, so such a compound's gap is typically 1 to 2 eV too narrow, and can close."], "structure": {"cell": {"a": 5.931, "b": 5.744, "c": 6.045, "beta": 91.93}, "sites": [["Cu", "1a", 0, 0, 0], ["Cu", "1c", 0.5, 0.5063, 0], ["Cd", "1b", 0, 0.5134, 0.5], ["I", "2e", 0.2765, 0.232, 0.2501], ["Br", "2e", 0.2552, 0.7669, 0.7726]], "relaxed_in": "r²SCAN+rVV10", "starting_structure": "a calculated one from the Open Quantum Materials Database"}, "values": {"sites": {"Cu1": {"Vzz_1e21_V_per_m2": 0.39, "asymmetry": 0.4, "Vzz_axis": "at 33° to its shortest bond (to Br)", "isotope": "63Cu", "quadrupole_coupling_size_MHz": 2.05, "highest_NQR_line_MHz": 1.05}, "Cu2": {"Vzz_1e21_V_per_m2": -0.6, "asymmetry": 0.77, "Vzz_axis": "along a", "isotope": "63Cu", "quadrupole_coupling_size_MHz": 3.2, "highest_NQR_line_MHz": 1.75}, "Cd": {"Vzz_1e21_V_per_m2": -1.46, "asymmetry": 0.79}, "I": {"Vzz_1e21_V_per_m2": -26.1, "asymmetry": 0.65, "isotope": "127I", "quadrupole_coupling_size_MHz": 434, "highest_NQR_line_MHz": 121}, "Br": {"Vzz_1e21_V_per_m2": -18.5, "asymmetry": 0.52, "isotope": "79Br", "quadrupole_coupling_size_MHz": 138, "highest_NQR_line_MHz": 72.0}}}, "ground_state": {"method": "r²SCAN+rVV10", "program": "dft", "energy_above_hull_meV_per_atom": 78, "magnetic_order": "none"}, "notes_on_the_results": {"notes": ["By Löwdin's projections, Cu1's d orbitals hold 9.91 electrons, and dxy + dx²−y² − (dxz + dyz)/2 − dz² is 0.00, with z along the axis of Vzz; Cu2's d orbitals hold 9.91 electrons, and dxy + dx²−y² − (dxz + dyz)/2 − dz² is −0.01, with z along the axis of Vzz. These counts move charge from anions to cations, so they compare only between sites with like neighbours, and to about 0.03 electron. A positive imbalance makes Vzz more positive, but uneven p orbitals, which aren't counted, often outweigh it."]}, "run_times": {"this_property": ["r²SCAN+rVV10 single point with electric field gradients (7 atoms, 200 k-points): 44 s on 4 vCPUs (Intel Xeon).", "r²SCAN+rVV10 single point (7 atoms, 200 k-points): 75 s on 4 vCPUs (Intel Xeon).", "Together these used 7.9 vCPU-minutes."]}}